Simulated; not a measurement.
{"formula": "Rb2ThI5Br", "space_group": "I4mm", "property": "relaxed structure and formation energy", "method": {"name": "r²SCAN+rVV10", "program": "our DFT code"}, "notes": ["A learned potential took the relaxation's first steps, and DFT finished it. No distortion of lower symmetry was looked for, except any that an order of spins or orbitals brings, so the crystal may be unstable against one.", "The values with spin–orbit coupling rest on a further run, with no atom moved. All the others leave it out. In our tests on ThN and ThTe, the coupling raised the formation energy by 0.01 eV per atom in our DFT code, but by 0.06 and 0.03 in VASP.", "The hull is built from a list of measured and predicted phases of these elements, in the same method. Most of those were relaxed by a learned potential and then loosely by DFT, which in a few left the potential's cell as it was.", "In our tests the cohesive energies of Th to Cm missed by up to 1 eV per atom.", "A label such as I1 counts that element's sites, in the structure's order.", "The formation energy is relative to bcc Rb, fcc Th, solid I₂ and solid Br₂.", "Our list of phases has no other structure of this formula, so none was compared.", "Thorium has no stable isotope, so this crystal is radioactive.", "The gap of a halide in r²SCAN+rVV10 is typically 25 to 35% too narrow, by our tests.", "With spin–orbit coupling a gap in r²SCAN+rVV10 is usually too narrow, so it needn't be nearer the real one than the gap without."], "values": {"formation_energy_eV_per_atom": -1.627, "energy_above_hull_meV_per_atom": 33, "cohesive_energy_eV_per_atom": 3.49, "band_gap_eV": 3.37, "gap_is_direct": true, "least_direct_gap_eV": 3.37, "density_g_per_cm3": 4.59, "volume_Å3_per_atom": 44.88, "magnetic_order": "none", "formation_energy_with_spin_orbit_eV_per_atom": -1.616, "band_gap_with_spin_orbit_eV": 3.13, "least_direct_gap_with_spin_orbit_eV": 3.13, "dimensions_of_bonding": 3, "is_polar": true, "nearest_neighbours_Å": {"Th–Br": 2.8, "Th–I": 3.04, "Rb–I": 4.09}, "neighbours": {"Rb": "10 I (4 at 4.09, 4 at 4.15 and 2 at 4.22 Å) and 2 Br at 4.21 Å [RbI₁₀Br₂ cuboctahedron]", "Th": "1 Br at 2.80 Å and 5 I (1 at 3.04 and 4 at 3.06 Å) [ThBrI₅ octahedron]", "I1": "1 Th at 3.04 Å and 4 Rb at 4.22 Å", "I2": "1 Th at 3.06 Å and 4 Rb (2 at 4.09 and 2 at 4.15 Å)", "Br": "1 Th at 2.80 Å and 4 Rb at 4.21 Å"}, "lowest_mixture_of_other_formulas": [{"formula": "Rb2ThI6", "space_group": "P2_1/c", "share_of_atoms": 0.833, "formation_energy_eV_per_atom": -1.584, "structure_is_from": "Alexandria"}, {"formula": "Rb2ThBr6", "space_group": "C2/c", "share_of_atoms": 0.167, "formation_energy_eV_per_atom": -2.041, "structure_is_from": "our own calculations"}], "energy_above_that_mixture_meV_per_atom": 33}, "structure": {"cell": {"a": 8.425, "c": 11.38}, "sites": [["Rb", "4b", 0, 0.5, 0], ["Th", "2a", 0, 0, 0.2533], ["I", "2a", 0, 0, 0.9864], ["I", "8c", 0.243, 0.243, 0.7459], ["Br", "2a", 0, 0, 0.4996]], "relaxed_in": "r²SCAN+rVV10", "before_relaxation": {"source": "a calculated one from the Alexandria database", "space_group": "I4mm", "cell": {"a": 8.669, "c": 11.748}, "sites": [["Rb", "4b", 0, 0.5, 0], ["Th", "2a", 0, 0, 0.2465], ["I", "2a", 0, 0, 0.9857], ["I", "8c", 0.2485, 0.2485, 0.7415], ["Br", "2a", 0, 0, 0.4859]]}}, "notes_on_the_results": {"notes": ["No moments survive from a start with parallel spins.", "The band gap is direct, at Γ."], "on_the_method": {"known_error": "On compounds with a large volume per atom in our tests, it missed measured formation enthalpies by 0.06 eV per atom and volumes by 1.7% on average. Its competing phases and elements may have used any of our builds. Put on one zero, their energies agreed within 0.13 meV per atom in nine of ten, but about one magnetic run in fifty ended in another state."}}, "run_times": {"relaxation_and_ground_state": ["The learned potential PET-MAD, first guess at the structure, which DFT may not use (9 atoms): 10 s on 4 vCPUs (AMD EPYC).", "Our DFT code, r²SCAN+rVV10 single point, 2 runs (9 atoms): 11 s (16 k-points) and 26 s (3×3×3 k-mesh, spin-polarised) on 4 vCPUs (Intel Xeon).", "Our DFT code, r²SCAN+rVV10 relaxation (9 atoms, 3×3×3 k-mesh, 7 steps): 26 s on 4 vCPUs (Intel Xeon).", "Our DFT code, r²SCAN+rVV10 relaxation (9 atoms, 5×5×5 k-mesh, 2 steps): 11 s on 16 vCPUs (Intel Xeon).", "Our DFT code, r²SCAN+rVV10 single point with band energies, 2 runs (9 atoms, 3×3×3 k-mesh): 16 s (bands at 3 k-points) and 22 s (bands at 37 k-points) on 4 vCPUs (Intel Xeon).", "Our DFT code, r²SCAN+rVV10+SOC single point with band energies, 2 runs (9 atoms, 16 k-points): 13 s (bands at 8 k-points) and 29 s (with a search for the band edges over many further k-points) on 16 vCPUs (Intel Xeon).", "Together these used 22 vCPU-minutes."]}}